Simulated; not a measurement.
{"formula": "Sc6TiS8", "space_group": "Fm-3m", "property": "magnetic ground state among collinear orders", "method": {"name": "r²SCAN", "program": "dft", "known_error": "On metals with no moment on V to Ni or in an f shell in our tests, it told rightly whether a magnet has a net moment or is an antiferromagnet in 4 of 7, gave moments to 7 of 18 that have no magnetic order, and made weak magnets' moments several times too large. Its competing phases and elements may have used any of our builds. Put on one zero, their energies agreed within 0.13 meV per atom in nine of ten, but about one magnetic run in fifty ended in another state."}, "notes": ["The moments are spins alone, and a site's is that within a sphere whose radius is about 0.4 of its atom's shortest bond.", "Without a U, r²SCAN can turn an insulating sulfide or selenide with moments into a metal, as r²SCAN did GaV₄S₈ in our tests, though most such metals had no gap in HSE06 either.", "r²SCAN can give a metal moments that are too large, or that the real one lacks, and can choose the wrong order."], "caution": "Some of these results are doubtful; see the notes after them.", "structure": {"cell": {"a": 10.346}, "sites": [["Sc", "24d", 0, 0.25, 0.25], ["Ti", "4a", 0, 0, 0], ["S", "8c", 0.25, 0.25, 0.25], ["S", "24e", 0.2478, 0, 0]], "relaxed_in": "r²SCAN", "starting_structure": "a calculated one from the Alexandria database"}, "values": {"magnetic_order": "antiferromagnetic", "kind_of_order_is_decided_in_this_method": true, "net_moment_μB_per_formula_unit": 0.0, "site_moments_μB": {"Ti": [1.18, -1.18]}, "list_of_orders": [{"order": "the ground state's order (spins opposed in 2/3 of the Ti–Ti pairs at 7.32 Å)", "energy_meV_per_magnetic_atom": -24}, {"order": "spins opposed in half of the Ti–Ti pairs at 7.32 Å", "energy_meV_per_magnetic_atom": -12.0}, {"order": "parallel spins", "energy_meV_per_magnetic_atom": 0}, {"order": "no moments", "energy_meV_per_magnetic_atom": 207}]}, "ground_state": {"method": "r²SCAN", "program": "dft", "energy_above_hull_meV_per_atom": 22}, "notes_on_the_results": {"notes": ["By their coarse meshes of k-points, the list's energies can be several meV off.", "Spins are opposed in 2/3 of the Ti–Ti pairs at 7.32 Å and in none at 10.35 Å. The spins form alternating (100) layers, 5.2 Å apart. With its spins parallel, the net moment is 2.11 μB per formula unit, which counts the spin outside the spheres too.", "This is the lowest state found from eight collinear starts. The list's distances and energies, per Ti, are from rougher runs with fewer k-points, on the structure relaxed from parallel spins. With the two compared states relaxed and with the full k-points, this state lies 33 meV per Ti below parallel spins."]}}